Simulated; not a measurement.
{"material": "amorphous SiO₂/largely crystalline HfO₂ with an oxide layer of 50% Ca and 50% Po", "family": "dipole layers between amorphous silica and largely crystalline hafnia", "design": {"dopant": "Ca", "codopant": "Po", "share": 50}, "added_cations_1e14_per_cm2": {"Ca": 3.63, "Po": 3.63}, "method": "Learned potentials made this structure. NEP89 quenched the two films, and PET-MAD relaxed them, and then, with every mass set to 25 u, melted the middle of the stack at 5000 K, held it at 3200 K for 4.5 ps, cooled it to 1400 K in 9 ps and then to 100 K, and relaxed it. r²SCAN at 500 eV (PAW, Γ point, dipole correction) then relaxed it for up to 12 steps, towards 0.12 eV/Å. Atoms tagged 0 stayed where the potentials put them, and those tagged 2 moved as one body. The undoped stacks' and crystalline oxides' values were calculated beforehand in the DFT code, with the same PAW files. A threshold shift is the vacuum step of a blank, which is the same stack with a layer of HfO₂, less this stack's.", "check_against_measurements": "This method missed its check: for six elements, differences between mean shifts were 0.32 V off, where 0.25 was allowed and predicting no change gives 0.44. That supports a large change's direction, and not its size. The other quantities are unchecked. No measured shift was compared for Ca. No measured shift was compared for Po.", "limits": "There is no silicon channel, gate metal or fixed charge, and the layer was put at the interface by hand. The potentials have no explicit long-range electrostatics. PET-MAD's energies favour large dipoles more than r²SCAN's do, so it probably exaggerates differences between layers. The slab's free faces can set its gap. The melt's height is fixed by an assumed volume for each oxide, which the added thickness mostly repeats.", "note": "This is one small glass. Its step scatters from glass to glass by 0.6 to 1.2 V, depending on the layer, so only the mean of many is a prediction. A state's shares are as the DFT code divides it among the atoms, and another division would give other shares.", "zero_of_the_shifts": "The blank only adds HfO₂ to HfO₂, which should shift nothing, yet its vacuum step lies 0.26 ± 0.05 V from that of the stack with no layer, for an unknown cause. So the zero of these shifts is unsure by about that much, and those from the blank were mostly more negative than the measured ones.", "threshold_shift_of_all_cells_V": {"mean": -0.968, "standard_error": 0.074, "cells": 127, "mean_from_the_stack_with_no_layer": -0.707}, "r2SCAN": {"vacuum_step_hafnia_less_silica_eV": -1.49, "slab_gap_eV": 3.872, "highest_filled_state_shares": {"Si": 0.02, "O": 0.96, "Hf": 0.01, "Po": 0.0, "Ca": 0.01}, "lowest_empty_state_shares": {"Si": 0.02, "O": 0.5, "Hf": 0.0, "Po": 0.45, "Ca": 0.02}, "threshold_shift_V": -0.443, "largest_force_left_eV_per_angstrom": 0.049, "dopants": {"Ca": {"effective_coordination_number": 4.77, "oxygen_bond_angstrom": 2.35, "share_of_its_oxygens_on_Si": 0.71, "share_of_its_oxygens_on_Hf": 0.29}, "Po": {"effective_coordination_number": 3.41, "oxygen_bond_angstrom": 2.063, "share_of_its_oxygens_on_Si": 0.38, "share_of_its_oxygens_on_Hf": 0.31}}, "Si_O_Si_bridges": 39, "oxygens_on_one_Si": 18, "O_O_bonds": 0}, "structure_from_the_learned_potentials": {"cell_angstrom": [10.5, 10.5, 29.0], "elements": "Si O O O O Si Si O O O Si O Si O O Si Si O Si Si O O O O O O O Si O O Si O O O O O O O Si O Si Si O O Si O Si O O O O Si O O O O Si O O O Si O O Si O O Si O O Si Si Si O Hf Hf O O O O O O O O Hf O Hf O O O O O Hf O Hf O Hf O O O O O Hf Hf O O Hf Hf O O O O O Hf Hf O O O O Hf Hf O O O O Hf Hf O O O O Hf Hf O O Hf Hf O Hf Hf O O O Hf O O Po O O Ca Ca Po Po O O O O Ca O Ca O O Po O O", "tags": "00000101101101110010101010110010110000110110010101101101111000011010010022122212111111222121212112212111221211122211112212211211122222211221221111111111111111111111", "positions_angstrom": [[2.89, 8.423, 5.785], [7.888, 6.806, 6.133], [8.286, 2.009, 7.112], [9.665, 8.575, 5.637], [4.387, 8.602, 5.21], [8.962, 2.748, 11.553], [6.776, 9.222, 8.667], [4.192, 3.62, 9.694], [1.266, 1.448, 16.627], [8.072, 8.752, 7.803], [1.708, 6.135, 14.983], [9.608, 5.951, 10.874], [1.938, 3.24, 6.852], [7.204, 10.492, 9.556], [6.952, 3.697, 18.16], [8.585, 5.207, 9.846], [1.843, 8.073, 8.326], [3.144, 2.26, 6.373], [9.362, 7.19, 11.903], [1.388, 6.0, 6.327], [5.892, 2.004, 10.548], [4.971, 0.527, 5.62], [4.401, 3.364, 13.083], [1.742, 9.541, 5.428], [8.615, 3.632, 10.22], [8.966, 5.626, 8.322], [7.082, 5.717, 10.162], [5.331, 7.037, 19.207], [0.643, 9.047, 7.785], [0.4, 2.81, 6.548], [0.61, 1.202, 10.047], [2.182, 4.626, 6.089], [2.535, 9.453, 12.142], [2.368, 6.302, 16.476], [7.006, 9.18, 5.375], [5.868, 2.868, 6.064], [1.496, 6.551, 7.858], [10.315, 5.756, 6.029], [1.388, 8.987, 11.188], [6.116, 8.09, 9.615], [8.16, 8.385, 6.208], [6.8, 0.72, 10.948], [8.08, 1.387, 11.659], [10.125, 0.452, 6.157], [8.85, 5.644, 6.698], [2.2, 1.684, 10.119], [0.329, 9.528, 6.247], [1.996, 8.126, 9.909], [4.987, 1.571, 8.124], [10.47, 2.192, 11.178], [1.588, 1.476, 13.963], [9.874, 1.693, 7.129], [0.532, 10.192, 10.496], [5.924, 10.29, 11.919], [2.157, 7.042, 5.35], [7.947, 7.895, 11.409], [6.612, 7.121, 10.803], [2.17, 4.111, 11.208], [3.155, 5.827, 14.109], [5.635, 9.435, 7.54], [4.702, 1.822, 6.531], [6.578, 3.609, 8.426], [3.113, 8.473, 7.402], [1.342, 0.564, 15.271], [5.064, 8.107, 15.476], [1.97, 3.516, 8.437], [2.605, 3.261, 9.89], [10.328, 1.296, 8.614], [8.047, 4.34, 6.234], [5.449, 2.714, 9.194], [7.188, 3.207, 6.956], [5.518, 9.542, 5.926], [3.556, 1.986, 21.963], [0.055, 0.516, 23.356], [1.789, 7.287, 18.204], [7.051, 1.986, 21.967], [5.3, 4.473, 23.732], [5.306, 6.914, 23.783], [5.237, 8.479, 19.944], [5.307, 9.723, 23.729], [8.866, 7.204, 16.214], [0.058, 6.148, 18.059], [5.316, 5.868, 20.354], [3.479, 10.053, 19.586], [6.683, 6.564, 18.419], [0.049, 4.793, 19.586], [0.052, 4.514, 21.775], [0.05, 7.237, 21.97], [0.06, 9.765, 21.771], [5.338, 0.513, 19.775], [1.808, 9.72, 23.726], [9.689, 8.357, 14.842], [3.552, 4.514, 21.777], [3.539, 4.78, 19.727], [0.053, 1.988, 21.969], [7.103, 4.855, 19.754], [1.868, 8.615, 20.099], [3.553, 7.235, 21.973], [8.801, 4.473, 23.731], [0.119, 8.647, 18.09], [7.058, 7.233, 21.964], [1.918, 2.27, 18.288], [8.792, 7.462, 18.222], [8.788, 5.951, 19.736], [1.807, 1.662, 23.779], [3.556, 0.516, 23.354], [5.307, 2.194, 18.423], [8.799, 6.918, 23.79], [4.019, 6.497, 18.394], [8.848, 8.697, 20.129], [8.728, 3.417, 20.058], [3.559, 9.76, 21.772], [7.054, 5.767, 23.36], [8.802, 3.103, 22.258], [5.251, 3.354, 20.125], [9.154, 0.718, 19.246], [5.541, 6.832, 11.969], [0.045, 3.296, 18.189], [7.052, 0.518, 23.358], [8.803, 8.353, 22.255], [7.442, 8.986, 17.991], [1.801, 4.47, 23.731], [8.807, 9.726, 23.723], [1.854, 5.916, 19.734], [8.611, 2.452, 18.104], [1.803, 8.351, 22.255], [5.269, 2.272, 16.314], [6.504, 4.704, 15.102], [1.665, 0.685, 19.596], [5.301, 1.666, 23.785], [5.302, 3.105, 22.258], [5.306, 8.351, 22.256], [1.797, 6.912, 23.785], [7.054, 9.763, 21.774], [0.048, 5.766, 23.361], [7.258, 10.155, 19.487], [1.847, 3.419, 20.118], [1.804, 3.104, 22.255], [3.55, 5.765, 23.362], [3.193, 8.936, 17.891], [8.801, 1.666, 23.785], [7.054, 4.511, 21.776], [0.097, 9.861, 19.675], [3.523, 3.616, 18.091], [5.297, 0.061, 14.399], [6.64, 2.716, 14.925], [8.397, 2.789, 16.072], [7.03, 1.161, 18.088], [8.939, 5.06, 14.899], [4.685, 5.898, 16.105], [3.935, 5.103, 12.294], [4.462, 9.892, 16.302], [8.016, 9.426, 14.21], [9.068, 3.531, 12.94], [9.101, 6.843, 13.453], [0.164, 8.133, 11.875], [3.494, 0.692, 12.959], [0.995, 7.527, 14.667], [0.884, 3.348, 13.136], [2.758, 10.141, 15.258], [0.06, 10.1, 15.218], [6.22, 8.907, 13.566], [0.726, 4.892, 14.735], [3.613, 1.058, 18.116]]}, "structure_after_r2SCAN": {"cell_angstrom": [10.5, 10.5, 29.0], "elements": "Si O O O O Si Si O O O Si O Si O O Si Si O Si Si O O O O O O O Si O O Si O O O O O O O Si O Si Si O O Si O Si O O O O Si O O O O Si O O O Si O O Si O O Si O O Si Si Si O Hf Hf O O O O O O O O Hf O Hf O O O O O Hf O Hf O Hf O O O O O Hf Hf O O Hf Hf O O O O O Hf Hf O O O O Hf Hf O O O O Hf Hf O O O O Hf Hf O O Hf Hf O Hf Hf O O O Hf O O Po O O Ca Ca Po Po O O O O Ca O Ca O O Po O O", "tags": "00000101101101110010101010110010110000110110010101101101111000011010010022122212111111222121212112212111221211122211112212211211122222211221221111111111111111111111", "positions_angstrom": [[2.89, 8.423, 5.785], [7.888, 6.806, 6.133], [8.286, 2.009, 7.112], [9.665, 8.575, 5.637], [4.387, 8.602, 5.21], [9.079, 2.753, 11.528], [6.776, 9.222, 8.667], [4.222, 3.637, 9.647], [1.825, 1.563, 16.489], [8.072, 8.752, 7.803], [2.169, 6.218, 14.839], [9.741, 6.003, 10.826], [1.938, 3.24, 6.852], [7.252, 10.525, 9.482], [7.561, 3.887, 17.994], [8.676, 5.228, 9.856], [1.843, 8.073, 8.326], [3.144, 2.26, 6.373], [9.506, 7.213, 11.884], [1.388, 6.0, 6.327], [5.866, 1.956, 10.541], [4.971, 0.527, 5.62], [5.103, 3.766, 12.861], [1.742, 9.541, 5.428], [8.729, 3.658, 10.213], [8.966, 5.626, 8.322], [7.181, 5.73, 10.234], [5.914, 7.212, 19.032], [0.643, 9.047, 7.785], [0.4, 2.81, 6.548], [0.685, 1.195, 9.999], [2.182, 4.626, 6.089], [2.674, 9.497, 12.059], [2.847, 6.5, 16.308], [7.006, 9.18, 5.375], [5.868, 2.868, 6.064], [1.496, 6.551, 7.858], [10.315, 5.756, 6.029], [1.494, 9.024, 11.158], [6.172, 8.092, 9.646], [8.16, 8.385, 6.208], [6.874, 0.731, 10.887], [8.13, 1.436, 11.602], [10.125, 0.452, 6.157], [8.85, 5.644, 6.698], [2.271, 1.662, 10.039], [0.329, 9.528, 6.247], [2.03, 8.092, 9.907], [4.987, 1.571, 8.124], [10.565, 2.162, 11.159], [2.138, 1.583, 13.826], [9.874, 1.693, 7.129], [0.608, 10.183, 10.443], [6.097, 10.198, 11.831], [2.157, 7.042, 5.35], [8.092, 7.929, 11.388], [6.742, 7.162, 10.826], [2.283, 4.06, 11.234], [3.602, 5.923, 13.984], [5.635, 9.435, 7.54], [4.702, 1.822, 6.531], [6.578, 3.609, 8.426], [3.113, 8.473, 7.402], [1.909, 0.677, 15.141], [5.621, 8.246, 15.439], [1.97, 3.516, 8.437], [2.641, 3.262, 9.883], [10.328, 1.296, 8.614], [8.047, 4.34, 6.234], [5.458, 2.705, 9.185], [7.188, 3.207, 6.956], [5.518, 9.542, 5.926], [4.153, 2.17, 21.791], [0.652, 0.699, 23.184], [2.345, 7.478, 18.054], [7.648, 2.169, 21.795], [5.898, 4.657, 23.561], [5.904, 7.098, 23.612], [5.807, 8.651, 19.768], [5.904, 9.906, 23.557], [9.447, 7.461, 16.086], [0.608, 6.326, 17.898], [5.898, 6.058, 20.191], [4.061, 10.243, 19.437], [7.286, 6.75, 18.275], [0.634, 4.971, 19.42], [0.65, 4.697, 21.604], [0.647, 7.421, 21.798], [0.658, 9.948, 21.6], [5.925, 0.692, 19.59], [2.405, 9.903, 23.555], [10.198, 8.518, 14.606], [4.15, 4.698, 21.605], [4.13, 4.959, 19.555], [0.651, 2.172, 21.798], [7.692, 5.045, 19.59], [2.456, 8.804, 19.939], [4.151, 7.418, 21.801], [9.399, 4.657, 23.559], [0.712, 8.839, 17.944], [7.655, 7.416, 21.792], [2.512, 2.455, 18.112], [9.371, 7.67, 18.106], [9.38, 6.141, 19.603], [2.405, 1.845, 23.607], [4.154, 0.699, 23.182], [5.907, 2.379, 18.24], [9.397, 7.101, 23.618], [4.609, 6.665, 18.208], [9.442, 8.89, 19.957], [9.327, 3.606, 19.885], [4.157, 9.943, 21.6], [7.651, 5.951, 23.188], [9.399, 3.287, 22.086], [5.84, 3.546, 19.944], [9.757, 0.907, 19.09], [5.702, 6.9, 12.027], [0.645, 3.48, 18.017], [7.65, 0.701, 23.186], [9.4, 8.537, 22.083], [7.999, 9.184, 17.841], [2.398, 4.653, 23.56], [9.405, 9.91, 23.551], [2.436, 6.097, 19.557], [9.211, 2.628, 17.949], [2.4, 8.534, 22.083], [5.872, 2.408, 16.156], [7.056, 4.894, 15.09], [2.256, 0.878, 19.428], [5.899, 1.85, 23.614], [5.9, 3.289, 22.086], [5.904, 8.535, 22.084], [2.395, 7.096, 23.613], [7.651, 9.947, 21.603], [0.646, 5.949, 23.189], [7.854, 10.351, 19.332], [2.451, 3.601, 19.94], [2.402, 3.287, 22.084], [4.148, 5.949, 23.191], [3.768, 9.123, 17.744], [9.399, 1.85, 23.613], [7.652, 4.694, 21.604], [0.697, 10.062, 19.521], [4.111, 3.806, 17.901], [5.844, 0.174, 14.296], [7.23, 2.948, 14.78], [8.985, 2.972, 15.911], [7.636, 1.352, 17.938], [9.427, 5.3, 15.063], [5.148, 6.01, 15.924], [4.198, 5.276, 12.109], [5.023, 10.07, 16.205], [8.531, 9.604, 14.015], [9.219, 3.518, 12.922], [9.297, 6.869, 13.43], [0.27, 8.219, 11.928], [3.915, 0.586, 12.798], [1.422, 7.554, 14.392], [1.065, 3.337, 13.107], [3.332, 10.264, 15.128], [0.639, 10.196, 15.066], [6.716, 8.987, 13.558], [1.192, 4.952, 14.666], [4.201, 1.237, 17.947]]}, "run_times": ["melt and quench of 2 cells with the learned potential PET-MAD, 64 runs (164 atoms): 1,978 to 8,835 s each on 4 vCPUs (AMD EPYC, Intel Xeon).", "r²SCAN relaxation, 127 runs (164 atoms): 495 to 2,556 s each on 16 vCPUs (AMD EPYC, Intel Xeon).", "HSE06 single point, 4 runs (164 atoms): 1,406 to 2,789 s each on 16 vCPUs (Intel Xeon)."]}